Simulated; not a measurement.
{"series": "Loss of tmeda from MCl2(tmeda) as a neutral molecule, in the gas", "what_changes": "the central atom, M", "about": "These values are gathered from the members' own records, and the series may have further members that aren't given here. A pair of members is compared in the methods that have both. The methods disagree on it if two put it in opposite orders, each by more than any stated margin, and it's otherwise too close to tell if one is within that margin. Signs are counted likewise. A percentage is null where the mean size is within the margin. Agreement between methods doesn't show that they're right.", "quantities": [{"quantity": "the reaction's enthalpy at 298 K, in kJ/mol", "methods_and_checks": ["Single points, in Gaussian bases, on PBE0-D3(BJ) structures, with shared vibrational and spin–orbit terms. CCSD(T) is in a triple-zeta basis, with MP2's correction to quadruple zeta. A member may never have been made. The check that follows covers only the members that are marked as within it. On 25 measured binding enthalpies of neutral ligands (mostly CO on transition metals, and amines and ethers on group 13), ωB97M-V is off by a mean of 13 kJ/mol (12%), and misses the marks that were set beforehand."], "members": [{"member": "CoCl2(tmeda)", "note": "ωB97M-V's reaction energy is 30 kJ/mol below CCSD(T)'s 259 (both electronic), so the main value is unsure.", "ωB97M-V": 213.7, "PBE0-D3(BJ)": 211.0, "r²SCAN-D4": 209.6, "ωB97M(2)": 226.2, "CCSD(T)": 244.2}, {"member": "NiCl2(tmeda)", "note": "ωB97M-V's reaction energy is 26 kJ/mol below CCSD(T)'s 269 (both electronic), so the main value is unsure. The DFT code warned of NiCl2 in CCSD(T) (reference not lowest), so that method's value is less sure.", "ωB97M-V": 231.9, "PBE0-D3(BJ)": 224.5, "r²SCAN-D4": 224.0, "ωB97M(2)": 241.2, "CCSD(T)": 258.0}, {"member": "PdCl2(tmeda)", "note": "ωB97M-V's reaction energy is 42 kJ/mol below CCSD(T)'s 376 (both electronic), so the main value is unsure. PdCl2 has a degenerate ground state, whose spin–orbit lowering (about 7 kJ/mol to first order) is treated only roughly, and may be missed in part or wholly. Every method shares that error. CCSD(T) is unsure for PdCl2, whose T1 diagnostic is 0.049. Its own record has more doubts.", "ωB97M-V": 317.2, "PBE0-D3(BJ)": 302.4, "r²SCAN-D4": 306.3, "ωB97M(2)": 352.3, "CCSD(T)": 359.6}, {"member": "PtCl2(tmeda)", "note": "PtCl2 has a degenerate ground state, whose spin–orbit lowering (about 8 kJ/mol to first order) is treated only roughly, and may be missed in part or wholly. Every method shares that error. The DFT code warned of PtCl2 in CCSD(T) (reference not lowest), so that method's value is less sure.", "ωB97M-V": 316.5, "PBE0-D3(BJ)": 298.2, "r²SCAN-D4": 284.2, "ωB97M(2)": 347.8, "CCSD(T)": 337.7}], "agreement": {"margin": 4.0, "all methods": {"on_each_member's_sign": {"agree": 4, "disagree": 0}, "on_each_pair's_order": {"agree": 5, "disagree": 0, "too_close_to_tell": 1}}, "PBE0-D3(BJ) against ωB97M-V": {"on_each_member's_sign": {"agree": 4, "disagree": 0}, "on_each_pair's_order": {"agree": 5, "disagree": 0, "too_close_to_tell": 1}, "mean_difference": -10.8, "mean_absolute_difference_as_percent_of_the_mean_size": 4.0, "mean_absolute_difference_in_changes_between_members_as_percent_of_their_mean_size": 13.7}, "r²SCAN-D4 against ωB97M-V": {"on_each_member's_sign": {"agree": 4, "disagree": 0}, "on_each_pair's_order": {"agree": 5, "disagree": 0, "too_close_to_tell": 1}, "mean_difference": -13.8, "mean_absolute_difference_as_percent_of_the_mean_size": 5.1, "mean_absolute_difference_in_changes_between_members_as_percent_of_their_mean_size": 22.2}, "ωB97M(2) against ωB97M-V": {"on_each_member's_sign": {"agree": 4, "disagree": 0}, "on_each_pair's_order": {"agree": 5, "disagree": 0, "too_close_to_tell": 1}, "mean_difference": 22.1, "mean_absolute_difference_as_percent_of_the_mean_size": 8.2, "mean_absolute_difference_in_changes_between_members_as_percent_of_their_mean_size": 24.3}, "CCSD(T) against ωB97M-V": {"on_each_member's_sign": {"agree": 4, "disagree": 0}, "on_each_pair's_order": {"agree": 5, "disagree": 0, "too_close_to_tell": 1}, "mean_difference": 30.1, "mean_absolute_difference_as_percent_of_the_mean_size": 11.1, "mean_absolute_difference_in_changes_between_members_as_percent_of_their_mean_size": 17.2}}}]}